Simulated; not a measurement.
{"property": "formation energy and charge levels of a defect in a 2D semiconductor or insulator", "host": "monolayer HfSe₂ (1T)", "formula": "HfSe2", "defect": "an interstitial of Li inside the layer", "symbol": "Li_i", "series": ["Interstitials in monolayer HfSe₂, with what is put in changing", "Monolayers with Li as an interstitial, with the host changing"], "method": "Plane-wave PAW DFT, on a free-standing monolayer that repeats only in its plane, with no symmetry and no vibrations. r²SCAN+rVV10 made 7 rough relaxations in a cell of 36 sites at one k-point, from different sites, and from the lowest neutral shapes among 120 relaxations in a learned potential. The search had no starts from the learned potential PET-MAD. In 3,051 other cases its starts gave a neutral form over 0.1 eV (4% of a typical gap) below the other first starts' in 1.0%, and such a form of another defect in 2.4%. That test covered only neutral states.", "no_result": "No interstitial was found, since from every start the neutral atom came out of the layer or displaced another. In the lowest of their ends: One Li lies 1.20 Å beyond the sheet's outer plane of atoms, in line with a site of Se on the sheet's far side along the normal, with 3 Se at 2.49 Å and 3 Hf at 3.56 (×2) and 3.58 Å.", "run_times": ["r²SCAN+rVV10 single point (36 atoms): 17 s on 4 vCPUs (AMD EPYC).", "r²SCAN+rVV10 rough relaxations of the search, up to eight in turn, in the DFT code, 2 runs (37 atoms): 343 to 1,012 s each on 4 vCPUs (AMD EPYC 9755).", "relaxations with a learned potential, and not DFT (37 atoms): 9 s on one shared H100."]}